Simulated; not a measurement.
{"formula": "CaCu2Al2", "space_group": "P4/nmm", "property": "orbital make-up of the electronic states", "method": {"name": "r²SCAN, with Löwdin's projections of the states", "program": "our DFT code", "known_error": "In our tests on 61 crystals, our DFT code and VASP agreed within 0.05 eV on a centre and 1 point on a share nine times in ten, but another choice of orbitals often changes a share by 10 to 60% of itself, and typically moves a centre by 0.1 eV, or by 0.3 for an early metal's d and 0.7 for a metal's p."}, "notes": ["Our DFT code projects the states on free atoms' orbitals, made orthogonal by Löwdin's method, and our own script averages over energy, so counts and shares are approximate.", "A shell's centre is the mean energy of the middle 80% of its filled states, over all its element's atoms, and its marks are the means around their 10% and 90% points. Its count includes its share of the bonds, so a formally empty shell has one too.", "Energies are from the Fermi level, and states are counted down to −12 eV, or −17 for Al 3p. A shell may have gaps between its marks, so its centre is a mean and needn't be a level. Weight in a distant band can pull a mark far out, and the centre too.", "Densities of states are of both spins, and are converged to about 5%, except beside narrow peaks and in dips. Those at the Fermi level are averaged over about 0.1 eV, so beside a steep edge they take in its tail.", "The rest of the states lies in shells that aren't named, such as most elements' outer s, or in no orbital, as between the atoms. Most metals' empty p shells aren't projected on, so their neighbours' counts and shares take in part of that weight.", "The empty d shell of Ca is projected on for the shares, and not for the counts.", "The d shell of Ca is wide enough to take in part of the neighbours' states, so its weight at the Fermi level can be too high."], "caution": "The crystal's structure or ground state is in some doubt; see the notes after the results.", "values": {"filled_shells": {"Cu 3d": {"electrons_per_atom": 9.7, "centre_eV": -3.48, "lower_mark_eV": -4.1, "upper_mark_eV": -2.8}, "Al 3p": {"electrons_per_atom": 2.7, "centre_eV": -2.58, "lower_mark_eV": -6.0, "upper_mark_eV": -0.3}}, "states_at_the_fermi_level_per_eV_per_atom": 0.45, "mean_states_per_eV_per_atom_in_ranges_from_the_fermi_level": {"−1.5 to 0 eV": 0.45, "−0.3 to 0 eV": 0.48, "0 to 0.3 eV": 0.42, "0 to 1.5 eV": 0.36}, "shares_at_the_fermi_level_percent": {"Al 3p": 51, "Ca 3d": 22, "Cu 3d": 9, "the rest": 18}, "states_at_the_fermi_level_per_eV_per_atom_of_its_element": {"Ca 3d": 0.49, "Cu 3d": 0.1, "Al 3p": 0.57}}, "structure": {"origin_choice": 2, "cell": {"a": 4.176, "c": 10.202}, "sites": [["Ca", "2c", 0.25, 0.25, 0.247], ["Cu", "2a", 0.75, 0.25, 0], ["Cu", "2c", 0.25, 0.25, 0.635], ["Al", "2b", 0.75, 0.25, 0.5], ["Al", "2c", 0.25, 0.25, 0.8773]], "relaxed_in": "r²SCAN", "starting_structure": "a calculated one from the Alexandria database"}, "ground_state": {"method": "r²SCAN", "program": "our DFT code", "energy_above_hull_meV_per_atom": 58, "magnetic_order": "none"}, "notes_on_the_results": {"notes": ["Within 1.5 eV of the Fermi level the density of states, per eV and atom and averaged over about 0.1 eV, is highest (0.52) at −0.35 eV. Within 1.5 eV of the Fermi level it is lowest (0.30) at +1.15 eV.", "The remaining notes are on the crystal's structure and ground state.", "Another structure of this formula, one from Alexandria in space group I4/mmm, lies 13 meV per atom below the crystal."]}, "run_times": {"this_property": ["Our DFT code, r²SCAN single point with density of states, 2 runs (10 atoms, 324 k-points, 1,792-point k-mesh for the density of states): 17 to 19 s each on 16 vCPUs (Intel Xeon).", "Of these, the runs added for the analysis of the shells (methods run: r²SCAN) used 4.5 vCPU-minutes.", "Of these, the runs added for the analysis of the Fermi level (methods run: r²SCAN) used 5.1 vCPU-minutes.", "A calculation may also rest on runs that weren't added for it."]}}